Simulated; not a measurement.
{"formula": "La2Ni4PdSb3", "space_group": "P-4m2", "property": "orbital make-up of the electronic states", "method": {"name": "r²SCAN, with Löwdin's projections of the states", "program": "our DFT code", "known_error": "In our tests on 61 crystals, our DFT code and VASP agreed within 0.05 eV on a centre and 1 point on a share nine times in ten, but another choice of orbitals often changes a share by 10 to 60% of itself, and typically moves a centre by 0.1 eV, or by 0.3 for an early metal's d and 0.7 for a metal's p."}, "notes": ["Our DFT code projects the states on free atoms' orbitals, made orthogonal by Löwdin's method, and our own script averages over energy, so counts and shares are approximate.", "A shell's centre is the mean energy of the middle 80% of its filled states, over all its element's atoms, and its marks are the means around their 10% and 90% points. Its count includes its share of the bonds, so a formally empty shell has one too.", "Energies are from the Fermi level, and states are counted down to −12 eV, or −17 for La 5d, Sb 5s and Sb 5p. A shell may have gaps between its marks, so its centre is a mean and needn't be a level. Weight in a distant band can pull a mark far out, and the centre too.", "Densities of states are of both spins, and are converged to about 5%, except beside narrow peaks and in dips. Those at the Fermi level are averaged over about 0.1 eV, so beside a steep edge they take in its tail.", "The rest of the states lies in shells that aren't named, such as most elements' outer s, or in no orbital, as between the atoms. Most metals' empty p shells aren't projected on, so their neighbours' counts and shares take in part of that weight.", "The d shell of La is wide enough to take in part of the neighbours' states, so its weight in the filled states and at the Fermi level can be too high.", "The f shell of La is empty in the free atom, so its count is mixed in from other states, and its weight in the filled states and at the Fermi level depends much on the projection.", "These states are calculated without spin–orbit coupling, which would split Sb 5p."], "structure": {"cell": {"a": 4.371, "c": 10.164}, "sites": [["La", "2g", 0, 0.5, 0.2505], ["Ni", "1a", 0, 0, 0], ["Ni", "1b", 0.5, 0.5, 0], ["Ni", "2g", 0, 0.5, 0.6269], ["Pd", "1c", 0.5, 0.5, 0.5], ["Sb", "1d", 0, 0, 0.5], ["Sb", "2g", 0, 0.5, 0.8723]], "relaxed_in": "r²SCAN", "starting_structure": "a calculated one from the Alexandria database"}, "values": {"filled_shells": {"La 5d": {"electrons_per_atom": 2.3, "centre_eV": -2.57, "lower_mark_eV": null, "upper_mark_eV": -0.4}, "La 4f": {"electrons_per_atom": 0.2, "centre_eV": -1.77, "lower_mark_eV": -4.6, "upper_mark_eV": -0.2}, "Ni 3d": {"electrons_per_atom": 9.0, "centre_eV": -1.67, "lower_mark_eV": -3.2, "upper_mark_eV": -0.6}, "Pd 4d": {"electrons_per_atom": 9.4, "centre_eV": -2.78, "lower_mark_eV": -4.2, "upper_mark_eV": -0.8}, "Sb 5s": {"electrons_per_atom": 1.5, "centre_eV": -10.11, "lower_mark_eV": -10.8, "upper_mark_eV": -6.6}, "Sb 5p": {"electrons_per_atom": 3.6, "centre_eV": -3.62, "lower_mark_eV": -5.3, "upper_mark_eV": -1.0}}, "states_at_the_fermi_level_per_eV_per_atom": 0.63, "mean_states_per_eV_per_atom_in_ranges_from_the_fermi_level": {"−1.5 to 0 eV": 1.44, "−0.3 to 0 eV": 0.81, "0 to 0.3 eV": 0.47, "0 to 1.5 eV": 0.42}, "shares_at_the_fermi_level_percent": {"Ni 3d": 46, "La 5d": 19, "Sb 5p": 18, "Pd 4d": 6, "La 4f": 3, "Sb 5s": 1, "the rest": 7}, "states_at_the_fermi_level_per_eV_per_atom_of_its_element": {"La 5d": 0.59, "La 4f": 0.091, "Ni 3d": 0.73, "Pd 4d": 0.39, "Sb 5s": 0.021, "Sb 5p": 0.38}}, "ground_state": {"method": "r²SCAN", "program": "our DFT code", "energy_above_hull_meV_per_atom": 45, "magnetic_order": "none"}, "notes_on_the_results": {"notes": ["Part of La 5d lies far down, among the s bands, which pull its lower mark down to −7.6 eV, so that isn't given as a value.", "Within 1.5 eV of the Fermi level the density of states, per eV and atom and averaged over about 0.1 eV, is highest (3.05) at the lower end of that range. Within 1.5 eV of the Fermi level it is lowest (0.28) at +1.45 eV."]}, "run_times": {"this_property": ["Our DFT code, r²SCAN single point with density of states (10 atoms, 256 k-points, 1,575-point k-mesh for the density of states): 36 s on 16 vCPUs (AMD EPYC)."]}}